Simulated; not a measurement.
{"formula": "K3Na3GeI8", "space_group": "R-3m", "property": "relaxed structure and formation energy", "method": {"name": "r²SCAN+rVV10", "program": "our DFT code"}, "notes": ["A learned potential took the relaxation's first steps, and DFT finished it. No distortion of lower symmetry was looked for, except any that an order of spins or orbitals brings, so the crystal may be unstable against one.", "The values with spin–orbit coupling rest on a further run, with no atom moved. All the others leave it out. In our tests on six compounds, our DFT code and VASP differed by 0.01 eV per atom on average in the coupling's effect on the formation energy.", "The hull is built from a list of measured and predicted phases of these elements, in the same method. Most of those were relaxed by a learned potential and then loosely by DFT, which in a few left the potential's cell as it was.", "A label such as I1 counts that element's sites, in the structure's order.", "The formation energy is relative to bcc K, bcc Na, diamond Ge and solid I₂.", "Our list of phases has no other structure of this formula, so none was compared.", "The gap of a halide in r²SCAN+rVV10 is typically 25 to 35% too narrow, by our tests.", "With spin–orbit coupling a gap in r²SCAN+rVV10 is usually too narrow, so it needn't be nearer the real one than the gap without."], "values": {"formation_energy_eV_per_atom": -1.308, "energy_above_hull_meV_per_atom": 21, "cohesive_energy_eV_per_atom": 2.76, "band_gap_eV": 3.17, "gap_is_direct": false, "least_direct_gap_eV": 3.33, "density_g_per_cm3": 3.62, "volume_Å3_per_atom": 38.95, "magnetic_order": "none", "formation_energy_with_spin_orbit_eV_per_atom": -1.294, "band_gap_with_spin_orbit_eV": 3.06, "least_direct_gap_with_spin_orbit_eV": 3.22, "dimensions_of_bonding": 3, "is_polar": false, "nearest_neighbours_Å": {"Ge–I": 3.05, "Na–I": 3.2, "K–I": 3.45}, "neighbours": {"K": "6 I (2 at 3.45 and 4 at 3.46 Å) [KI₆ octahedron, angles 79 to 101°]", "Na": "6 I (2 at 3.20 and 4 at 3.21 Å) [NaI₆ octahedron, angles 83 to 97°]", "Ge": "6 I at 3.05 Å [GeI₆ octahedron]", "I1": "3 Na at 3.20 Å and 3 K at 3.45 Å", "I2": "1 Ge at 3.05 Å, 2 Na at 3.21 Å and 2 K at 3.46 Å"}, "lowest_mixture_of_other_formulas": [{"formula": "NaI", "space_group": "Fm-3m", "share_of_atoms": 0.4, "formation_energy_eV_per_atom": -1.472, "structure_is_from": "the Materials Project"}, {"formula": "KGeI3", "space_group": "Pnma", "share_of_atoms": 0.333, "formation_energy_eV_per_atom": -0.866, "structure_is_by_analogy": true}, {"formula": "KI", "space_group": "Fm-3m", "share_of_atoms": 0.267, "formation_energy_eV_per_atom": -1.693, "structure_is_from": "the Materials Project"}], "energy_above_that_mixture_meV_per_atom": 21}, "structure": {"cell": {"a": 9.195, "c": 23.938}, "sites": [["K", "9d", 0.5, 0, 0.5], ["Na", "9e", 0.5, 0, 0], ["Ge", "3a", 0, 0, 0], ["I", "6c", 0, 0, 0.2585], ["I", "18h", 0.1589, 0.8411, 0.0713]], "relaxed_in": "r²SCAN+rVV10", "before_relaxation": {"source": "a calculated one from the Alexandria database", "space_group": "R-3m", "cell": {"a": 9.428, "c": 24.403}, "sites": [["K", "9d", 0.5, 0, 0.5], ["Na", "9e", 0.5, 0, 0], ["Ge", "3a", 0, 0, 0], ["I", "6c", 0, 0, 0.2586], ["I", "18h", 0.1565, 0.8435, 0.0703]]}}, "notes_on_the_results": {"notes": ["Through its 6 I, Na shares edges with 4 Na and 2 Ge. Through its 6 I, Ge shares edges with 6 Na. That count leaves out K.", "No moments survive from a start with parallel spins.", "The band gap is indirect, from a point near k = (0.19, 0.43, 0.83) to the zone-boundary point k = (0, 0, 1.5). The least direct gap lies at the zone-boundary point k = (0.5, 0, 0.5). Here k is in the reciprocal axes of the conventional cell."], "on_the_method": {"known_error": "On compounds with a large volume per atom in our tests, it missed measured formation enthalpies by 0.06 eV per atom and volumes by 1.7% on average. Its competing phases and elements may have used any of our builds. Put on one zero, their energies agreed within 0.13 meV per atom in nine of ten, but about one magnetic run in fifty ended in another state."}}, "run_times": {"relaxation_and_ground_state": ["The learned potential PET-MAD, first guess at the structure, which DFT may not use (15 atoms): 16 s on 4 vCPUs (AMD EPYC).", "Our DFT code, r²SCAN+rVV10 single point, 2 runs (15 atoms, 16 k-points): 9 s and 25 s (spin-polarised) on 4 vCPUs (Intel Xeon).", "Our DFT code, r²SCAN+rVV10 relaxation (15 atoms, 16 k-points, 5 steps): 27 s on 4 vCPUs (Intel Xeon).", "Our DFT code, r²SCAN+rVV10 relaxation (15 atoms, 4×4×4 k-mesh, 2 steps): 14 s on 16 vCPUs (Intel Xeon).", "Our DFT code, r²SCAN+rVV10 single point with band energies, 2 runs (15 atoms, 16 k-points): 12 s (bands at 31 k-points) and 13 s (bands at 30 k-points) on 16 vCPUs (Intel Xeon).", "Our DFT code, r²SCAN+rVV10+SOC single point with band energies, 2 runs (15 atoms, 16 k-points): 22 s (bands at 9 k-points) and 26 s (with a search for the band edges over many further k-points) on 16 vCPUs (Intel Xeon).", "Together these used 28 vCPU-minutes."]}}